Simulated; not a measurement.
{"formula": "Bi2TeS2", "space_group": "R3m", "property": "point defect", "of": {"defect": "Te vacancy"}, "method": {"name": "DD-RSH-CAM supercell at one k-point, with the atoms held where r²SCAN+rVV10 left them after a search in PBEsol, and corrected for its size", "program": "VASP 6.6.1, with our DFT code for the band gap and the permittivities, our DFT code for the step to the valence-band top, and pydefect 0.10.1 for the correction", "known_error": "Seven anion vacancies' levels were 0.2 eV from measured ones on average. Any check of this hybrid's levels against measurement, here or in the notes, used r²SCAN's step from the supercell's highest filled level to the valence-band top. None was repeated with the hybrid's own step, which is used here. That step is calculated in our DFT code, and is taken to be the same in VASP."}, "notes": ["Charges from +2 to 0 were calculated, in a supercell of 50 atoms whose images lie 10.9 Å apart. There, at one mean-value k-point, away from Γ, VASP relaxed seven defect structures with PBEsol, and then, with r²SCAN+rVV10, the best at each charge that the defect held. A relaxation stops, often at its first step in the second functional, once it is predicted to gain under 4 meV more in the first or 8 meV in the second, and that gain is counted. One that runs out of steps may have up to 50 meV left. The size correction (after Kumagai and Oba) uses a static permittivity of 14 to 89 by axis.", "The remaining notes are on the crystal's structure and ground state.", "The ground state's two gaps alone don't show whether spin–orbit coupling has inverted the bands.", "Without spin–orbit coupling, the gap in r²SCAN+rVV10 of a compound of Pb, Bi or Po can be far wider than the real one, as it is in PbTe and Bi₂Te₃.", "With spin–orbit coupling a gap in r²SCAN+rVV10 is usually too narrow, unless the bands are inverted, so it needn't be nearer the real one than the gap without."], "caution": "Some of these results are doubtful; see the notes after them.", "structure": {"cell": {"a": 4.135, "c": 29.173}, "sites": [["Bi", "3a", 0, 0, 0], ["Bi", "3a", 0, 0, 0.2097], ["Te", "3a", 0, 0, 0.3957], ["S", "3a", 0, 0, 0.6035], ["S", "3a", 0, 0, 0.829]], "relaxed_in": "r²SCAN+rVV10", "starting_structure": "a calculated one, made by putting other elements into a structure from the Materials Project or the Crystallography Open Database and relaxing it with the learned potential PET-OMat"}, "values": {"host_band_gap_eV": 1.08, "stable_charges": [2, 0], "further_charges_may_be_stable": true, "transition_levels": [{"charges": "+2/0", "above_valence_band_eV": 0.82, "below_conduction_band_eV": 0.26}]}, "ground_state": {"method": "r²SCAN+rVV10", "program": "our DFT code", "energy_above_hull_meV_per_atom": 21, "magnetic_order": "none"}, "notes_on_the_results": {"notes": ["VASP then ran DD-RSH-CAM on three of the defect's structures and on the perfect cell, with the atoms held. Those are the states that were stable in r²SCAN or might become so, and the hybrid hasn't tested any other charge. The valence-band top is the perfect cell's highest level, moved by DD-RSH-CAM's own step from its k-point to the true top, and the gap of 1.1 eV is DD-RSH-CAM's by our DFT code. These values leave out spin–orbit coupling, which narrows the ground state's gap by 0.73 eV. The step from the perfect cell's highest filled level to the valence-band top is 0.24 eV, by two DD-RSH-CAM runs in our DFT code on r²SCAN+rVV10's structures: the perfect supercell at its one k-point, and the crystal's own cell on a k-mesh. Having only one k-point shifts that level, usually downwards through the exact exchange, and counting the step from it cancels that error. DD-RSH-CAM's share of exact exchange falls from 100% at short range to 7% at long range, which is the inverse of the crystal's electronic permittivity, and is half way between at 0.4 Å.", "As the Fermi level rises through the gap, the defect's charge goes from +2 to 0. (+2/0) lies 0.82 eV above the valence-band top and 0.26 eV below the conduction-band bottom. It takes more than one electron at once (negative U), and there the charge +1 lies 0.20 eV higher. No negative state was found to be stable in the gap.", "Counting from the valence-band top, the study from r²SCAN+rVV10's energies, in HSE06's gap of 1.2 eV, has (+2/0) at 0.75 eV. That puts (+2/0) 0.40 eV below HSE06's conduction-band bottom.", "At a charge of +2, its 3 nearest Bi (at first 3.00 Å away) move about 0.1 Å outwards. At a charge of 0, its 3 nearest Bi (at first 3.00 Å away) move by up to 0.3 Å inwards.", "No run was made at a negative charge, since the search stops where PBEsol shows no level of the defect's own for more electrons, so such a state isn't ruled out."]}, "run_times": {"this_property": ["Our DFT code, r²SCAN DFPT permittivity and Born charges with their ground state (5 atoms, 200 k-points, 675-point k-mesh for the density and further k-points of its own for the field's response): 26 s on 16 vCPUs (AMD EPYC).", "Our DFT code, RPA@r²SCAN dielectric matrix at one q-point with its ground state (5 atoms, 4 k-points, 1,292 empty bands, 150 eV screening cutoff): 6 s on 16 vCPUs (AMD EPYC).", "Our DFT code, DD-RSH-CAM single point (5 atoms, 121 k-points): 53 s on 16 vCPUs (Intel Xeon).", "Our DFT code, DD-RSH-CAM's screened stand-in single point with band energies (5 atoms, 121 k-points, bands at 4 k-points): 67 s on 16 vCPUs (AMD EPYC).", "Our DFT code, r²SCAN single point, 2 runs (5 atoms): 4 s (100 k-points) and 9 s (338 k-points) on 4 vCPUs.", "Our DFT code, r²SCAN single point with band energies, 3 runs (5 atoms): from 5 s (200 k-points, bands at 7 k-points) to 20 s (200 k-points, bands at 104 k-points) on 4 vCPUs (Intel Xeon), summing to 31 s.", "Our DFT code, HSE06 single point with band energies (5 atoms, 121 k-points, bands at 4 k-points): 70 s on 16 vCPUs (Intel Xeon).", "Our DFT code, r²SCAN DFPT Γ-point phonons, permittivity and Born charges with their ground state (5 atoms, 200 k-points, 675-point k-mesh for the density and further k-points of its own for the field's response): 1.7 min on 4 vCPUs (AMD EPYC).", "pydefect, finite-size charge corrections, 8 runs: 2 to 3 s each on 4 vCPUs, summing to 20 s.", "Our DFT code, DD-RSH-CAM single point of the perfect supercell for the step to the valence-band top (50 atoms, 1 k-point): 23 s on 16 vCPUs (Intel Xeon).", "Our DFT code, DD-RSH-CAM single point with band edges for the step to the valence-band top (5 atoms, 147 k-points): 15 s on 16 vCPUs (Intel Xeon).", "Its runs, timed or not, include those on the perfect crystal, and the semilocal search for the defect's structures."]}}